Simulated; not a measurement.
{"formula": "MgS", "space_group": "Fm-3m", "property": "Seebeck coefficient against doping and temperature", "of": {"carriers": "holes"}, "method": {"name": "Boltzmann equation at a constant relaxation time, on HSE06's bands with spin–orbit coupling, as our own script fitted them to its levels and r²SCAN's", "program": "The DFT code and BoltzTraP2 26.3.1", "known_error": "In our only tests with gaps over 1 eV in r²SCAN, on three oxides and TiCoSb, whose gaps reach 2.2 eV, it fell short of all 14 measured coefficients, typically by a third."}, "notes": ["BoltzTraP2 interpolated the bands from 210 k-points that symmetry leaves distinct, and misses further points near the edges by about 1 meV.", "Each mass is that of one parabolic band with as many holes and the same conductivity or Seebeck coefficient.", "While one sign of carrier conducts, the coefficient depends on how the relaxation time changes with energy, and not on its length. The second set of values has scattering in proportion to the density of states, which in doped crystals missed measurements by more, nearly always falling short, and sometimes had the wrong sign.", "Doping only moves the Fermi level in the static crystal's bands, which is crude at 10²¹ per cm³. Phonon drag and polarons are left out, and whether the crystal can be so doped or so heated isn't calculated.", "The remaining notes are on the crystal's structure and ground state.", "The gap in r²SCAN is typically 20 to 30% too narrow, by our tests."], "caution": "Some of these results are doubtful; see the notes after them.", "structure": {"cell": {"a": 5.204}, "sites": [["Mg", "4a", 0, 0, 0], ["S", "4b", 0.5, 0.5, 0.5]], "relaxed_in": "r²SCAN", "starting_structure": "a measured one from the Crystallography Open Database"}, "values": {"net_doping_per_cm3": [1e+18, 1e+19, 1e+20, 1e+21], "seebeck_coefficient_microvolt_per_K": {"300 K": [623, 426, 240, 94], "600 K": [732, 534, 338, 159], "900 K": [789, 591, 394, 205]}, "seebeck_coefficient_with_scattering_by_density_of_states_microvolt_per_K": {"300 K": [537, 341, 167, 64], "600 K": [660, 463, 272, 116], "900 K": [726, 528, 333, 156]}, "conductivity_over_relaxation_time_1e18_per_ohm_m_s": {"300 K": [0.025, 0.25, 2.5, 25], "600 K": [0.025, 0.25, 2.5, 25], "900 K": [0.025, 0.25, 2.5, 25]}, "fermi_level_below_the_valence_band_top_eV": {"300 K": [-0.11, -0.05, 0.01, 0.13], "600 K": [-0.29, -0.17, -0.05, 0.11], "900 K": [-0.5, -0.32, -0.13, 0.08]}, "conductivity_mass_in_electron_masses": {"300 K": [1.1, 1.1, 1.1, 1.1], "600 K": [1.1, 1.1, 1.1, 1.1], "900 K": [1.1, 1.1, 1.1, 1.1]}, "seebeck_mass_in_electron_masses": {"300 K": [2.7, 2.8, 2.9, 3.4], "600 K": [3.2, 3.2, 3.2, 3.3], "900 K": [3.3, 3.3, 3.3, 3.3]}, "highest_power_factor_over_relaxation_time_1e10_W_per_m_K2_s": {"300 K": 23, "600 K": 64, "900 K": 110}, "doping_at_that_power_factor_per_cm3": {"300 K": 9e+20, "600 K": 1e+21, "900 K": 1e+21}, "seebeck_coefficient_at_that_power_factor_microvolt_per_K": {"300 K": 102, "600 K": 159, "900 K": 205}, "gap_of_these_bands_eV": 3.77}, "ground_state": {"method": "r²SCAN", "program": "dft", "energy_above_hull_meV_per_atom": 0, "magnetic_order": "none"}, "notes_on_the_results": {"notes": ["The bands are r²SCAN's, corrected by a fit to HSE06's own levels at 58 k-points. Near the edges the fit misses a point that is left out of it by about 1 meV, on average.", "The bands have a gap of 3.77 eV, against a gap of 3.43 eV in r²SCAN with spin–orbit coupling.", "Within 0.3 eV of their top, the valence bands have maxima at Γ (one valley, shared by 2 bands) and at Γ (one valley, 0.10 eV lower).", "The highest power factor is sought among the dopings of 10¹⁷ to 10²¹ per cm³ that give the coefficient the carriers' own sign, and leave the Fermi level within 0.5 eV of the gap. At 600 and 900 K it is still rising at one of those limits.", "The remaining notes are on the crystal's structure and ground state.", "Learned potentials relaxed some other structures of this formula and put them higher, and DFT didn't calculate them, so one may still be lower."]}, "run_times": {"this_property": ["r²SCAN+SOC single point with band energies, 6 runs (2 atoms, 6×6×6 k-mesh): from 3 s (bands at 4 k-points) to 7 s (bands at 86 k-points) on 4 vCPUs, summing to 27 s.", "Gaussian-process model of a hybrid's correction to the bands, 3 runs: 1 to 2 s each on 4 vCPUs (Intel Xeon), summing to 5 s.", "HSE06+SOC single point with band energies, 2 runs (2 atoms, 5×5×5 k-mesh, light settings): 21 s (bands at 20 k-points) and 25 s (bands at 28 k-points) on 16 vCPUs.", "BoltzTraP2, band interpolation and Boltzmann transport (2 atoms, 4 bands, 210 irreducible k-points): 9 s on 4 vCPUs (Intel Xeon).", "BoltzTraP2, band interpolation and search for valleys (2 atoms, 4 bands, 210 irreducible k-points): 8 s on 4 vCPUs (Intel Xeon).", "Together these used 16 vCPU-minutes."]}}